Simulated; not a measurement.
{"formula": "CdAlCl4", "space_group": "P-1", "property": "large polarons", "method": {"name": "r²SCAN+rVV10, by Fröhlich's model and Feynman's solution of it, from the band masses, the Born charges and the vibrations at Γ, with the response to a field in r²SCAN", "program": "dft", "known_error": "In our tests on six simple semiconductors and halides, the electrons' coupling lay within 20% of the value that follows from measurements in five (listed by Devreese, arXiv:cond-mat/0004497) and was half of it in CuCl (whose measured phonon we took from memory), and holes, edges of d or f bands and compounds of Pb, Bi or Po weren't tested."}, "notes": ["Masses are in electron masses, at the polar phonons' energy from each band edge, and α is the Fröhlich coupling. The model leaves out short-range forces, which can trap a carrier whatever its α.", "Here k is in the reciprocal vectors of the cell that is given.", "The remaining notes are on the crystal's structure and ground state.", "The gap of a halide in r²SCAN+rVV10 is typically 25 to 35% too narrow, by our tests."], "caution": "Some of these results are doubtful; see the notes after them.", "structure": {"cell": {"a": 6.383, "b": 6.413, "c": 9.267, "alpha": 76.61, "beta": 83.77, "gamma": 60.19}, "sites": [["Cd", "2i", 0.0101, 0.0444, 0.356], ["Al", "2i", 0.3345, 0.4158, 0.2578], ["Cl", "2i", 0.028, 0.7682, 0.1715], ["Cl", "2i", 0.3171, 0.1411, 0.1688], ["Cl", "2i", 0.3334, 0.3343, 0.4923], ["Cl", "2i", 0.3417, 0.5701, 0.8249]], "relaxed_in": "r²SCAN+rVV10", "starting_structure": "a calculated one from the Materials Project"}, "values": {"electron_frohlich_coupling": 3.54, "electron_polaron_binding_meV": 81, "electron_polaron_mass_m_e": 1.7, "hole_frohlich_coupling": null, "hole_polaron_binding_meV": null, "hole_polaron_mass_m_e": null, "mean_longitudinal_polar_phonon_meV": 22}, "ground_state": {"method": "r²SCAN+rVV10", "program": "dft", "energy_above_hull_meV_per_atom": 12, "magnetic_order": "none"}, "notes_on_the_results": {"notes": ["ε∞ is 3.03 and ε₀ is 5.54, and 1/ε∞ − 1/ε₀, as a mean over directions, is 0.147. The longitudinal polar modes that screen most lie between 8 and 62 meV. One mean stands for them only roughly.", "Electrons, at the zone-boundary point k = (0, 0, 0.5): the conductivity mass is 0.77, and α uses ⟨√m⟩² = 0.78. Summed over the polar modes, α is 3.54, and with a mean phonon of 22 meV the length √(ħ/2mω) is 15.0 Å. The polaron is bound by 80.9 meV, and its mass is 1.7.", "Holes, at the zone-boundary point k = (0, 0.5, 0): the conductivity mass is 2.8, and α uses ⟨√m⟩² = 3.5. Summed over the polar modes, α is 7.45, and with a mean phonon of 22 meV the length √(ħ/2mω) is 7.1 Å. The polaron is bound by 191 meV, and its mass is 200. With the band's anisotropy, the coupling is taken to add to the polaron's mass as α = 9.24 would in a round band. By direction and band, the masses run from about 1.4 to 12 or more, so one mass stands for them only roughly. The polaron's binding and mass are unsure, since so strongly coupled a carrier may well trap itself and hop, which a large polaron's model doesn't describe. None of these numbers for the holes counts as a value, since in r²SCAN+rVV10 another valley at a point near k = (0.41, 0.49, −0.16), or a flat stretch of the band, lies within 0.05 eV of their edge, and the model leaves that out."]}, "run_times": {"this_property": ["r²SCAN+rVV10 finite-difference Γ-point phonons with their ground state (12 atoms, 32 k-points): 1.8 min on 16 vCPUs (Intel Xeon).", "r²SCAN DFPT permittivity and Born charges with their ground state (12 atoms, 32 k-points, further k-points of its own for the field's response): 12 s on 16 vCPUs (AMD EPYC).", "r²SCAN+rVV10 single point with band energies, 5 runs (12 atoms, 32 k-points): from 8 s (bands at 22 k-points) to 40 s (bands at 189 k-points) on 16 vCPUs (Intel Xeon), summing to 93 s.", "Together these used 56 vCPU-minutes."]}}